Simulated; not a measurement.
{"formula": "MnGa2TeS3", "space_group": "P1", "property": "electronic permittivity and Born charges", "method": {"name": "HSE06 perturbation theory, with the ions held, on the structure from r²SCAN, in its magnetic order", "program": "dft", "known_error": "In our tests of HSE06 on 15 magnetic insulators, beside four in which it gave no value or didn't finish, the electronic permittivity was typically 6% from the measured one, and no crystal's mean error was much over 10%, except in two compounds of Eu, whose values were 20 and 51% too high."}, "notes": ["The indices and the reflectance, at normal incidence, hold well below the gap and above the vibrations, and the polarisability is by Clausius and Mossotti's relation. A single permittivity is a mean over directions, and the single index and the reflectance follow from the mean electronic permittivity. The principal indices are listed lowest first, and the birefringence is their spread.", "Tensors have x along a and y in the plane of a and b, and a Born tensor is that of the atom at its site's listed position, with a row for each direction of the field. An element's sites are numbered in the structure's order.", "The structure's stability wasn't tested in HSE06.", "The values leave out spin–orbit coupling.", "The remaining notes are on the crystal's structure and ground state.", "r²SCAN can choose the wrong magnetic order, or give one to a crystal that really has none."], "caution": "The crystal's structure or ground state is in some doubt; see the notes after the results.", "values": {"electronic_permittivity": 5.8, "refractive_index": 2.41, "principal_refractive_indices": [2.385, 2.393, 2.448], "birefringence": 0.063, "reflectance_below_the_gap": 0.171, "electronic_polarisability_Å3_per_formula_unit": 25.0, "electronic_permittivity_tensor": [[5.72, -0.05, -0.04], [-0.05, 5.8, 0.13], [-0.04, 0.13, 5.88]], "born_charges_e": [{"site": "Mn", "mean": 2.0, "tensor": [[2.01, -0.28, 0.02], [0.3, 2.29, -0.03], [0.09, -0.08, 1.7]]}, {"site": "Ga1", "mean": 2.66, "tensor": [[2.4, -0.29, 0.03], [0.31, 2.49, 0], [0.03, 0.15, 3.09]]}, {"site": "Ga2", "mean": 2.7, "tensor": [[2.76, 0.44, -0.04], [-0.56, 2.73, 0.08], [-0.07, 0.18, 2.62]]}, {"site": "Te", "mean": -1.19, "tensor": [[-1.0, 0.4, -0.48], [0.34, -1.37, -0.3], [-0.37, -0.32, -1.21]]}, {"site": "S1", "mean": -2.07, "tensor": [[-1.94, 0.42, 0.45], [0.36, -2.25, 0.66], [0.25, 0.43, -2.01]]}, {"site": "S2", "mean": -2.04, "tensor": [[-2.02, -0.34, 0.49], [-0.34, -2.03, -0.51], [0.63, -0.44, -2.07]]}, {"site": "S3", "mean": -2.07, "tensor": [[-2.21, -0.35, -0.48], [-0.41, -1.86, 0.09], [-0.55, 0.09, -2.13]]}]}, "structure": {"cell": {"a": 5.557, "b": 5.757, "c": 6.502, "alpha": 113.34, "beta": 113.66, "gamma": 91.7}, "sites": [["Mn", "1a", 0, 0, 0], ["Ga", "1a", 0.2016, 0.734, 0.4651], ["Ga", "1a", 0.4599, 0.5117, 0.9772], ["Te", "1a", 0.5934, 0.1371, 0.6883], ["S", "1a", 0.1025, 0.6267, 0.7305], ["S", "1a", 0.3428, 0.4016, 0.2333], ["S", "1a", 0.8368, 0.8504, 0.23]], "relaxed_in": "r²SCAN", "starting_structure": "a calculated one from the Open Quantum Materials Database"}, "ground_state": {"method": "r²SCAN", "program": "dft", "energy_above_hull_meV_per_atom": 34, "magnetic_order": "antiferromagnetic"}, "notes_on_the_results": {"notes": ["The remaining notes are on the crystal's structure and ground state.", "Without a U, the gap in r²SCAN of a compound with moments on an open d shell can be several times too narrow."]}, "run_times": {"this_property": ["HSE06 single point (14 atoms, 18 k-points, spin-polarised): 21 s on 16 vCPUs (AMD EPYC).", "HSE06 DFPT permittivity and Born charges with their ground state (14 atoms, 18 k-points, further k-points of its own for the field's response, spin-polarised): 12 min on 32 vCPUs (Intel Xeon).", "Together these used 6.2 vCPU-hours."]}}